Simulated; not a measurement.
{"formula": "Mg3Ga4Al2", "space_group": "C2/m", "property": "optical response and colour of a metal", "method": {"name": "r²SCAN", "program": "dft", "known_error": "In our tests on 21 metals, its reflectance near 633 nm missed the measured one by 4 percentage points in the median, but by 19 to 28 in copper, TiN and AuAl₂, and in an earlier test by 38 in VN."}, "notes": ["The spectrum is that of independent particles, without local fields or spin–orbit coupling. The free electrons' damping isn't calculated, but taken as 0.1 eV. The transitions between bands are smeared by 0.1 eV, and their lifetimes, which would smooth peaks and dips, are left out.", "A reflectance is a flat surface's at normal incidence, and the colour is that of its mirror reflection in daylight. They and ε are means over polarisations. The film is free-standing and has that mean ε, and the sunlight is AM1.5G. The sphere is far smaller than the wavelength, and a value for a range is a mean over photon energy.", "The lowest plasmon is taken as the first energy at which ε₁ rises through zero with an ε₂ under 2, or under 5 if that zero is sharp. The strongest peak of energy loss can lie far higher. Over 8 eV ε₁ often grazes zero, so the plasmon can be many eV wide, and another zero could have counted. Its energy hasn't been tested against measurement."], "structure": {"cell": {"a": 11.372, "b": 4.126, "c": 7.774, "beta": 107.1}, "sites": [["Mg", "2a", 0, 0, 0], ["Mg", "4i", 0.3981, 0, 0.2939], ["Ga", "4i", 0.0712, 0, 0.402], ["Ga", "4i", 0.2805, 0, 0.9355], ["Al", "4i", 0.303, 0, 0.6264]], "relaxed_in": "r²SCAN", "starting_structure": "a calculated one from the Alexandria database"}, "values": {"unscreened_plasma_energy_of_free_electrons_eV": 4.94, "least_unscreened_plasma_energy_over_polarisations_eV": 3.76, "polarisation_of_plasmon_and_onset": "in the direction in which the crystal conducts best", "lowest_plasmon_eV": 13.61, "interband_onset_eV": null, "reflectance_percent": {"450 nm": 71, "550 nm": 68, "633 nm": 61, "650 nm": 60}, "permittivity_at_633_nm": {"ε1": 11, "ε2": 37}, "interband_ε2": {"0.5 eV": 41, "0.75 eV": 39, "1 eV": 38, "1.25 eV": 37, "1.5 eV": 30, "2 eV": 39, "3 eV": 21, "5 eV": 3.5}, "colour_CIELAB": {"L*": 85, "a*": -3, "b*": -4, "C*": 5}, "sunlight_absorbed_by_an_opaque_piece_percent": 35, "daylight_through_a_10_nm_film_percent": 8, "width_of_hyperbolic_range_eV": 0.0, "absorption_of_a_small_sphere_in_water_um2_per_um3": {"400 to 700 nm": 7.0, "700 to 1350 nm": 4.0}, "mean_interband_ε2_from_800_to_2500_nm": 37}, "ground_state": {"method": "r²SCAN", "program": "dft", "energy_above_hull_meV_per_atom": 56, "magnetic_order": "none"}, "notes_on_the_results": {"notes": ["The free electrons' plasma energy is 4.94 eV (5.6 nearly perpendicular to the bc plane, 5.3 along b and 3.8 at 8° from c). The plasmon is given for light polarised in the direction in which the crystal conducts best. That polarisation's ε₁ first rises through zero at 1.52 eV, but with an ε₂ of 31 that is too damped to count as a plasmon. The lowest zero that is sharp, or has little loss, is the plasmon at 13.61 eV.", "Up to 8 eV, the mean ε₂ of the transitions between bands has a local peak of 46 at 2.2 eV. For light polarised in the direction in which the crystal conducts best, the ε₂ of the transitions between bands is already over 1 at 0.3 eV, the lowest energy that is looked at, so no onset is given. A clear window, in which it stays under 1 just above the plasmon, is looked for only where the plasmon lies under 5 eV.", "At 633 nm, by axis, ε is −2.7 + 39i at 47° from a, 9.8 + 38i at 30° from c and 27 + 34i along b. Depending on the polarisation, the reflectance runs from 58 to 65%, a contrast of 7 points.", "The absorption of a small sphere of it in water has no strong, clear peak between 0.5 and 5 eV, but rises to 62 μm² per μm³ by 5 eV. The sphere's plasmon needs ε₁ near −3.5 and a small ε₂.", "From 0.53 eV to 1.53 eV, ε₁ is negative for one polarisation and positive for another, and that is the widest of several such stretches. But to count as hyperbolic it has to be larger in size than ε₂ in both, and no such range is 0.05 eV wide. Within that stretch it comes nearest at 0.79 eV, where ε is −22 + 48i nearly perpendicular to the bc plane and 19 + 43i at 8° from c."]}, "run_times": {"this_property": ["r²SCAN single point with independent-particle optics (9 atoms, 392 k-points, 196-point k-mesh for the optics, 96 bands, k·p interpolation between the k-points): 29 s on 16 vCPUs (AMD EPYC)."]}}